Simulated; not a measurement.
{"formula": "K5Pr4Si4O16F", "space_group": "I-4", "property": "lattice thermal conductivity", "of": {"temperature_K": 300}, "method": {"name": "the phonons' Boltzmann equation with three-phonon, four-phonon and isotope scattering, and wave-like tunnelling between branches, on forces from r²SCAN", "program": "Our DFT code, phono3py 4.13 and FourPhonon 1.3, with our own scripts for the force constants", "known_error": "In our test of r²SCAN near 300 K on 44 crystals that are bonded in three dimensions, it lay typically 13% above single crystals' measured values and 50% above polycrystals', and one in ten was off by a factor of 2."}, "notes": ["The crystal is taken as perfectly ordered, and any mixing of its elements on one kind of site, as in a solid solution, would usually lower the conductivity, and greatly if their masses differ widely.", "The conductivity is a mean over directions, for the perfect lattice as it is at 0 K, whether or not that survives to this temperature.", "The force constants were fitted to the forces in 70 randomly displaced supercells, with Born charges found by perturbation theory in our DFT code with r²SCAN.", "The strongest bonds set the cubic forces' share, which says little of a loosely held atom.", "The carriers' medians are weighted by the heat that each mode carries, and that of the free path needn't be the product of the other two. These medians follow whichever modes still carry the heat, so more scattering can raise them.", "Branches are counted from the lowest at each wavevector.", "The phonons' mesh has 162 wavevectors, and a listed mode's share of the heat is that of all its equivalent wavevectors together. The modes nearest Γ also stand for the longer waves that the mesh misses, so their shares, and those of the lowest frequencies, depend on the mesh.", "Tunnelling between branches is in the conductivity, and is left out of the shares of the heat and of the medians.", "The 4f levels of Pr, which scatter phonons and hold heat in a real crystal, are left out.", "Wavevectors q are in the reciprocal axes of the conventional cell.", "Our tests of these vibrations against measurement had no crystal with a partly filled 4f shell in the core.", "The remaining notes are on the crystal's structure and ground state.", "Pr is calculated as trivalent, with its 4f electrons held in the core, so their moment and levels are left out. Its PAW file is pslibrary's, regenerated with an added f projector that was set by agreement with VASP.", "Pr's filled 4f level can really lie above the anions' bands, and narrow the gap greatly.", "The gap in r²SCAN is usually too narrow, unless a real 4f level lies inside it."], "structure": {"cell": {"a": 12.409, "c": 5.521}, "sites": [["K", "2a", 0, 0, 0], ["K", "8g", 0.0924, 0.3975, 0.5003], ["Pr", "8g", 0.1177, 0.8156, 0.4827], ["Si", "8g", 0.1042, 0.2453, 0.991], ["O", "8g", 0.0357, 0.2057, 0.7539], ["O", "8g", 0.0507, 0.1973, 0.2389], ["O", "8g", 0.116, 0.3764, 0.0046], ["O", "8g", 0.1997, 0.7737, 0.0538], ["F", "2b", 0, 0, 0.5]], "relaxed_in": "r²SCAN", "starting_structure": "a calculated one from the Materials Project"}, "values": {"conductivity_W_per_m_K": 2.2, "conductivity_by_axis_W_per_m_K": {"a": 2.0, "b": 2.0, "c": 2.5}, "isotopically_pure_conductivity_W_per_m_K": 2.2, "conductivity_in_100_nm_grains_W_per_m_K": 1.7, "conductivity_by_axis_within_one_100_nm_grain_W_per_m_K": {"a": 1.6, "b": 1.6, "c": 2.0}, "frequency_below_which_heat_is_carried_in_100_nm_grains_cm-1": {"50%": 58, "90%": 166}, "percent_of_heat_by_the_lowest_three_branches_in_100_nm_grains": 76, "lattice_thermal_diffusivity_mm2_per_s": 0.98, "isochoric_heat_capacity_MJ_per_m3_K": 2.21, "heat_carriers": {"median_free_path_nm": 30, "median_speed_km_per_s": 2.9, "median_lifetime_ps": 6.7, "percent_of_heat_capacity_that_carries_half_the_heat": 0.49}, "frequency_below_which_heat_is_carried_cm-1": {"50%": 53, "90%": 126}, "percent_of_heat_by_frequency_cm-1": {"0 to 25": 11, "25 to 50": 33, "50 to 75": 34, "75 to 100": 7, "100 to 125": 4, "125 to 150": 1, "150 to 175": 2, "175 to 200": 1, "200 to 225": 1, "over 225": 5}, "percent_of_heat_by_branch": {"1": 27, "2": 30, "3": 25, "4": 3, "5": 1, "6": 1, "7 to 90": 13}, "modes_that_carry_the_most_heat": [{"branch": 3, "at": "q = (1/3, 0, 0)", "equivalent_wavevectors": 4, "frequency_cm-1": 54, "speed_km_per_s": 5.8, "lifetime_ps": 8.2, "percent_of_heat": 7.8}, {"branch": 3, "at": "q = (1/3, 0, 1/9)", "equivalent_wavevectors": 8, "frequency_cm-1": 64, "speed_km_per_s": 5.2, "lifetime_ps": 6.3, "percent_of_heat": 7.6}, {"branch": 2, "at": "q = (1/3, 0, 0)", "equivalent_wavevectors": 4, "frequency_cm-1": 27, "speed_km_per_s": 2.9, "lifetime_ps": 22, "percent_of_heat": 5.3}, {"branch": 1, "at": "q = (1/3, 0, 1/9)", "equivalent_wavevectors": 8, "frequency_cm-1": 32, "speed_km_per_s": 3.0, "lifetime_ps": 13, "percent_of_heat": 5.1}, {"branch": 2, "at": "q = (1/3, 0, 1/9)", "equivalent_wavevectors": 8, "frequency_cm-1": 38, "speed_km_per_s": 3.3, "lifetime_ps": 10, "percent_of_heat": 4.9}, {"branch": 1, "at": "q = (1/3, 0, 0)", "equivalent_wavevectors": 4, "frequency_cm-1": 25, "speed_km_per_s": 3.1, "lifetime_ps": 17, "percent_of_heat": 4.9}, {"branch": 3, "at": "q = (0, 0, 1/9)", "equivalent_wavevectors": 2, "frequency_cm-1": 40, "speed_km_per_s": 5.7, "lifetime_ps": 13, "percent_of_heat": 3.7}, {"branch": 1, "at": "q = (0, 0, 1/9)", "equivalent_wavevectors": 2, "frequency_cm-1": 21, "speed_km_per_s": 3.2, "lifetime_ps": 33, "percent_of_heat": 3.1}], "heat_capacity_weighted_anharmonic_linewidth_percent_of_frequency": 2.2, "cubic_forces_at_classical_thermal_displacements_percent_of_harmonic": 15, "four_phonon_percent_of_heat_carrying_phonons_scattering": 6, "tunnelling_percent_of_conductivity": 18}, "ground_state": {"method": "r²SCAN", "program": "our DFT code", "energy_above_hull_meV_per_atom": 0, "magnetic_order_without_4f_moments": "none"}, "notes_on_the_results": {"notes": ["The conductivity would be 6% higher without four-phonon scattering, and unchanged in the relaxation-time approximation.", "Our own correction for the longest sound waves, which phono3py's mesh samples poorly, gives 17% of the conductivity.", "The grains' walls are taken to scatter every phonon. The conductivity in grains includes 0.39 W/(m K) of tunnelling, which was calculated again with the walls' scattering added to the modes' widths. The values by axis within one grain include tunnelling.", "Tunnelling isn't calculated again for the mean values without four-phonon scattering and with one isotope of each element, but is held at 0.39 W/(m K).", "By the fitted force constants, the lowest optical mode at Γ is 93 cm⁻¹, moving the atoms mostly along c, with 81% of its kinetic energy on Pr and 13% on O; and the lowest mode of the waves that double the cell, at q = (1/2, 1/2, 0), is 47 cm⁻¹, moving the atoms mostly along c, with 57% of its kinetic energy on Pr, 19% on O and 13% on K. A mode can be low because its atoms are heavy, so these shares needn't show which atom is held most loosely.", "A separate calculation of its harmonic spectrum, by frozen waves, found no imaginary mode at its own wavevectors."]}, "run_times": {"this_property": ["Drawing of randomly displaced supercells: 3 s on 4 vCPUs (AMD EPYC).", "Our DFT code, r²SCAN single point, 8 runs (90 atoms): from 29 s (1 k-point) to 46 s (2 k-points) on 4 vCPUs (Intel Xeon), summing to 5.3 min.", "Our DFT code, r²SCAN single point, 66 runs: from 10 s (150 atoms, 1 k-point) to 60 s (150 atoms, 6 k-points) on 16 vCPUs, summing to 24 min.", "Our DFT code, r²SCAN DFPT permittivity and Born charges with their ground state (30 atoms, 24 k-points): 2.5 min on 16 vCPUs (AMD EPYC).", "phono3py and FourPhonon, phonon Boltzmann transport with three-phonon scattering and randomly sampled four-phonon processes, after a fit of force constants to given forces (30 atoms, 162 three-phonon q-points): 8.2 min on 16 vCPUs (AMD EPYC).", "Together these used 9.6 vCPU-hours."]}}